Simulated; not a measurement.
{"formula": "Pt2SbTe3", "space_group": "P-3m1", "property": "orbital make-up of the electronic states", "method": {"name": "r²SCAN+rVV10, with Löwdin's projections of the states", "program": "our DFT code", "known_error": "In our tests on 61 crystals, our DFT code and VASP agreed within 0.05 eV on a centre and 1 point on a share nine times in ten, but another choice of orbitals often changes a share by 10 to 60% of itself, and typically moves a centre by 0.1 eV, or by 0.3 for an early metal's d and 0.7 for a metal's p."}, "notes": ["Our DFT code projects the states on free atoms' orbitals, made orthogonal by Löwdin's method, and our own script averages over energy, so counts and shares are approximate.", "A shell's centre is the mean energy of the middle 80% of its filled states, over all its element's atoms, and its marks are the means around their 10% and 90% points. Its count includes its share of the bonds, so a formally empty shell has one too.", "Energies are from the Fermi level, and states are counted down to −12 eV, or −17 for Sb 5s, Sb 5p, Te 5s and Te 5p. A shell may have gaps between its marks, so its centre is a mean and needn't be a level. Weight in a distant band can pull a mark far out, and the centre too.", "Densities of states are of both spins, and are converged to about 5%, except beside narrow peaks and in dips. Those at the Fermi level are averaged over about 0.1 eV, so beside a steep edge they take in its tail.", "The rest of the states lies in shells that aren't named, such as most elements' outer s, or in no orbital, as between the atoms. Most metals' empty p shells aren't projected on, so their neighbours' counts and shares take in part of that weight.", "These states are calculated without spin–orbit coupling, which would split Pt 5d, Sb 5p and Te 5p."], "structure": {"cell": {"a": 8.087, "c": 5.18}, "sites": [["Pt", "1a", 0, 0, 0], ["Pt", "3e", 0.5, 0, 0], ["Sb", "2d", "1/3", "2/3", 0.2723], ["Te", "6i", 0.1702, 0.8298, 0.7433]], "relaxed_in": "r²SCAN+rVV10", "starting_structure": "a calculated one from the Alexandria database"}, "values": {"filled_shells": {"Pt 5d": {"electrons_per_atom": 8.8, "centre_eV": -4.07, "lower_mark_eV": -5.9, "upper_mark_eV": -2.3}, "Sb 5s": {"electrons_per_atom": 1.8, "centre_eV": -9.15, "lower_mark_eV": -10.7, "upper_mark_eV": -3.2}, "Sb 5p": {"electrons_per_atom": 3.3, "centre_eV": -3.12, "lower_mark_eV": -7.0, "upper_mark_eV": -0.4}, "Te 5s": {"electrons_per_atom": 1.9, "centre_eV": -11.98, "lower_mark_eV": -13.3, "upper_mark_eV": -6.4}, "Te 5p": {"electrons_per_atom": 4.1, "centre_eV": -3.89, "lower_mark_eV": -6.6, "upper_mark_eV": -1.2}}, "states_at_the_fermi_level_per_eV_per_atom": 0.32, "mean_states_per_eV_per_atom_in_ranges_from_the_fermi_level": {"−1.5 to 0 eV": 0.42, "−0.3 to 0 eV": 0.39, "0 to 0.3 eV": 0.28, "0 to 1.5 eV": 0.43}, "shares_at_the_fermi_level_percent": {"Te 5p": 40, "Sb 5p": 35, "Pt 5d": 14, "Te 5s": 3, "Sb 5s": 1, "the rest": 7}, "states_at_the_fermi_level_per_eV_per_atom_of_its_element": {"Pt 5d": 0.13, "Sb 5s": 0.024, "Sb 5p": 0.67, "Te 5s": 0.019, "Te 5p": 0.26}}, "ground_state": {"method": "r²SCAN+rVV10", "program": "our DFT code", "energy_above_hull_meV_per_atom": 42, "magnetic_order": "none"}, "notes_on_the_results": {"notes": ["Within 1.5 eV of the Fermi level the density of states, per eV and atom and averaged over about 0.1 eV, is highest (0.76) at −1.45 eV. Within 1.5 eV of the Fermi level it is lowest (0.23) at −0.90 eV."]}, "run_times": {"this_property": ["Our DFT code, r²SCAN+rVV10 single point with density of states (12 atoms, 175 k-points, 1,300-point k-mesh for the density of states): 28 s on 16 vCPUs (AMD EPYC)."]}}